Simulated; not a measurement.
{"formula": "Sr2BiScO6", "space_group": "P2_1/c", "property": "refractive index and optical absorption", "method": {"name": "r²SCAN by independent particles, moved to HSE06's gap, without excitons, local fields, phonons or spin–orbit coupling", "program": "dft", "known_error": "In our tests on 54 crystals with direct gaps over 1.2 eV, it missed the refractive index measured below the gap by 3% on average, while Abbe numbers were about a quarter too high, and absorption near the edge was often only half the measured."}, "notes": ["If p, d or f levels of Bi form a band edge, spin–orbit coupling mixes them, which can brighten a weak or forbidden transition, though not one that parity forbids.", "The onsets share the error of HSE06's gap. In our tests on 150 semiconductors to which it gave 1 to 4 eV, HSE06 missed the measured gap by 0.3 eV on average, and was up to about 1 eV too narrow in ionic ones.", "Coordinates of k are in the reciprocal axes of the conventional cell.", "The remaining notes are on the crystal's structure and ground state.", "The gap in r²SCAN is typically 20 to 30% too narrow, by our tests."], "structure": {"cell": {"a": 5.784, "b": 5.827, "c": 10.031, "beta": 125.2}, "sites": [["Sr", "4e", 0.2572, 0.0334, 0.7501], ["Bi", "2a", 0, 0, 0], ["Sc", "2d", 0.5, 0, 0.5], ["O", "4e", 0.1758, 0.0187, 0.2499], ["O", "4e", 0.2512, 0.7135, 0.0391], ["O", "4e", 0.3257, 0.2134, 0.0391]], "relaxed_in": "r²SCAN", "starting_structure": "a calculated one from the Alexandria database"}, "values": {"refractive_index_at_long_wavelengths": 2.02, "electronic_permittivity": 4.08, "refractive_index_at_589_nm": 2.08, "refractive_index_at_589_nm_by_polarisation": {"at 23° from c": 2.07, "along b": 2.08, "at 12° from a": 2.08}, "birefringence_at_long_wavelengths": 0.011, "birefringence_at_589_nm": 0.012, "abbe_number": 24, "onset_of_direct_absorption_at_1_per_μm_eV": 4.03, "onset_above_band_gap_eV": 0.32, "onset_of_direct_absorption_at_10_per_μm_eV": 4.36, "direct_absorption_at_589_nm_per_μm": 0, "efficiency_of_an_ideal_solar_cell_0.5_μm_thick_by_direct_absorption_percent": 0.1}, "ground_state": {"method": "r²SCAN", "program": "dft", "energy_above_hull_meV_per_atom": 0, "magnetic_order": "none"}, "notes_on_the_results": {"notes": ["Every transition is moved up by 1.08 eV, which makes the least direct gap 3.80 eV, as in HSE06. The band gap in HSE06 is 3.71 eV, and without phonons nothing is absorbed between the two.", "The transition across r²SCAN's least direct gap, at the zone-boundary point k = (0.5, 0.5, −0.5), is forbidden or nearly so: its Kane energy 2|p|²/m is under 0.01 eV. The first transition at that point whose mean Kane energy is 1 eV or more lies 0.58 eV higher.", "The polarisations' onsets lie close together: their spread, from where one reaches 1 per μm to where all do, is 0.05 eV.", "Up to 11 eV, the mean ε₂, smoothed, has peaks of 5.0 at 4.7 eV, 6.1 at 7.8 eV and 5.0 at 9.6 eV."]}, "run_times": {"this_property": ["HSE06 single point with band energies (20 atoms, 36 k-points, bands at 5 k-points): 1.8 min on 16 vCPUs (AMD EPYC).", "r²SCAN single point with independent-particle optics, 2 runs (20 atoms, 75 k-points): 37 s (1 k-point for the optics, 62 empty bands) and 13 min (90 empty bands) on 4 vCPUs (AMD EPYC).", "Together these used 84 vCPU-minutes."]}}